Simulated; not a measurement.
{"formula": "Hf2C", "space_group": "R-3m", "property": "optical response and colour of a metal", "method": {"name": "r²SCAN", "program": "dft", "known_error": "In our tests on 21 metals, its reflectance near 633 nm missed the measured one by 4 percentage points in the median, but by 19 to 28 in copper, TiN and AuAl₂, and in an earlier test by 38 in VN."}, "notes": ["The spectrum is that of independent particles, without local fields or spin–orbit coupling. The free electrons' damping isn't calculated, but taken as 0.1 eV. The transitions between bands are smeared by 0.1 eV, and their lifetimes, which would smooth peaks and dips, are left out.", "A reflectance is a flat surface's at normal incidence, and the colour is that of its mirror reflection in daylight. They and ε are means over polarisations. The film is free-standing and has that mean ε, and the sunlight is AM1.5G. The sphere is far smaller than the wavelength, and a value for a range is a mean over photon energy.", "The lowest plasmon is taken as the first energy at which ε₁ rises through zero with an ε₂ under 2, or under 5 if that zero is sharp. The strongest peak of energy loss can lie far higher. Over 8 eV ε₁ often grazes zero, so the plasmon can be many eV wide, and another zero could have counted. Its energy hasn't been tested against measurement."], "values": {"unscreened_plasma_energy_of_free_electrons_eV": 4.19, "least_unscreened_plasma_energy_over_polarisations_eV": 3.64, "polarisation_of_plasmon_and_onset": "across c", "lowest_plasmon_eV": 18.4, "interband_onset_eV": null, "reflectance_percent": {"450 nm": 36, "550 nm": 43, "633 nm": 52, "650 nm": 52}, "permittivity_at_633_nm": {"ε1": -1.9, "ε2": 17}, "interband_ε2": {"0.5 eV": 25, "0.75 eV": 27, "1 eV": 23, "1.25 eV": 22, "1.5 eV": 18, "2 eV": 16, "3 eV": 8.2, "5 eV": 8.0}, "plasmonic_quality_−ε1/ε2_at_633_nm": 0.11, "colour_CIELAB": {"L*": 73, "a*": 4, "b*": 10, "C*": 11}, "sunlight_absorbed_by_an_opaque_piece_percent": 48, "daylight_through_a_10_nm_film_percent": 36, "width_of_hyperbolic_range_eV": 0.0, "absorption_of_a_small_sphere_in_water_um2_per_um3": {"400 to 700 nm": 20, "700 to 1350 nm": 6.9}, "mean_interband_ε2_from_800_to_2500_nm": 23}, "structure": {"cell": {"a": 3.287, "c": 15.724}, "sites": [["Hf", "6c", 0, 0, 0.2546], ["C", "3a", 0, 0, 0]], "relaxed_in": "r²SCAN", "starting_structure": "a calculated one from the Open Quantum Materials Database"}, "ground_state": {"method": "r²SCAN", "program": "dft", "energy_above_hull_meV_per_atom": 38, "magnetic_order": "none"}, "notes_on_the_results": {"notes": ["The free electrons' plasma energy is 4.19 eV (4.4 across c and 3.6 along c). The plasmon is given for light polarised across c, where the crystal conducts best. That polarisation's ε₁ first rises through zero at 2.21 eV, but with an ε₂ of 9.0 that is too damped to count as a plasmon. The lowest zero that is sharp, or has little loss, is the plasmon at 18.40 eV.", "Up to 8 eV, the mean ε₂ of the transitions between bands has local peaks of 27 at 0.7 eV and 9.1 at 7.7 eV. For light polarised across c, the ε₂ of the transitions between bands is already over 1 at 0.3 eV, the lowest energy that is looked at, so no onset is given. A clear window, in which it stays under 1 just above the plasmon, is looked for only where the plasmon lies under 5 eV.", "At 633 nm, depending on the polarisation, it reflects 49% across c and 59% along c, a contrast of 10 points.", "The absorption of a small sphere of it in water has no strong, clear peak between 0.5 and 5 eV, but rises to 45 μm² per μm³ by 5 eV. The sphere's plasmon needs ε₁ near −3.5 and a small ε₂.", "From 0.67 eV to 1.88 eV, ε₁ is negative for one polarisation and positive for another, and that is the widest of several such stretches. But to count as hyperbolic it has to be larger in size than ε₂ in both, and no such range is 0.05 eV wide. Within that stretch it comes nearest at 1.04 eV, where ε is −11 + 25i across c and 20 + 23i along c.", "The remaining notes are on the crystal's structure and ground state.", "Another structure of this formula, one built by analogy with a form of Ti₂C, in space group Fd-3m, lies 30 meV per atom below the crystal."]}, "run_times": {"this_property": ["r²SCAN single point with independent-particle optics (3 atoms, 1,323 k-points, 26 empty bands): 2.9 min on 4 vCPUs (AMD EPYC)."]}}